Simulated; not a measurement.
{"fragment": "F2", "formula": "F2", "face": "Cu(111)", "about": "Part of a network of reactions for the thermal atomic layer deposition of Cu on itself. The slab was cut from the crystal at rev-vdW-DF2's lattice (a = 3.608 Å), and is 6.2 Å thick, with its lowest 50% of atoms held. In rev-vdW-DF2's tests of this slab with Cl, CO and an adatom, a finer k-mesh than the energies' moved an energy of adsorption by up to 0.02 eV (1.4%), a wider cell (where the site was the same) by 0.03 eV (2.2%), and more held layers by 0.04 eV (3.0%), where the percentages are of those energies' mean size.", "method": "Plane-wave PAW DFT. rev-vdW-DF2 made the structures and vibrations, from starts that learned potentials proposed, and r²SCAN+rVV10, optB88-vdW and RPBE are single points on those structures. optB88-vdW is close kin to rev-vdW-DF2, so their agreement shows little, and RPBE has no dispersion, so it binds large fragments too weakly. A star marks what is adsorbed. Each fragment is alone in its cell on a clean face, where a film that grows is crowded and rough. Energies are electronic, with no zero-point energy unless they say so. The slab is Cu64, with its lowest 32 atoms held, in a cell of 0.90 nm² by 22.5 Å, with a dipole correction. Its k-mesh is 2×2 shifted for structures and 4×4 shifted for energies, which are extrapolated from a Gaussian smearing of 0.2 eV. Each energy had a search for lower electronic states. rev-vdW-DF2's also tested for a magnet, and the other methods have spin only where it found one. Free molecules and solids were relaxed in rev-vdW-DF2 too, in cells and meshes of their own, and each method has one cutoff for them and the slab. Atoms count as bonded within 1.22 times the sum of their covalent radii plus 0.1 Å, and hollows of different stacking aren't told apart. Wavenumbers are with the slab held still, so by the reduced mass the stretch of a bond to one of its atoms is too low, by up to about half where that atom is much the lighter.", "search": "The learned potential PET-MAD relaxed 40 starts, which were made by docking it at random sites. Another learned potential relaxed 48 more starts. DFT relaxed 4 of the proposed structures.", "known_errors": ["Against 9 binding energies of H, O and small molecules on Ru, Rh and Ir, derived from measurements, the mean absolute error was 0.33 eV (29% of the mean size) in rev-vdW-DF2, 0.49 (43%) in r²SCAN+rVV10, 0.33 (29%) in optB88-vdW and 0.29 (25%) in RPBE. In rev-vdW-DF2, all of them were too strong. RPBE's error is mostly that of NH₃ and two alkanes, which it binds too weakly or not at all. In rev-vdW-DF2, 7 differences between them of over 0.2 eV (0.61 on average) were 25% off, and 100% had the right sign. So rev-vdW-DF2 missed our pass mark (0.2 eV and 25%, with differences under 50% off and 85% right in sign). Trends between faces are barely tested. No measured case had a halogen, a precursor or a large ligand, or was on Mo or a compound.", "A random 75 early fragments were searched again, about three times as hard and from another seed. In rev-vdW-DF2 that found a state over 0.1 eV lower (3% of a mean formation energy) in 6 of them, by at most 0.8 eV. The larger ones among them had had about 50 to 65 starts on PET-MAD, where later ones have 112."], "first_starts_that_became_something_else_on_PET-MAD": {"2 F*": 40}, "outcome": "No minimum was found in which it stays whole. In rev-vdW-DF2 the lowest of its starts relaxed to 2 F*.", "run_times": ["a search for a fragment's poses with the learned potential PET-MAD (66 atoms): 126 s on 16 vCPUs (AMD EPYC).", "relaxations with a learned potential, and not DFT (66 atoms): 3 s on one shared H100.", "rev-vdW-DF2 relaxation of a slab, 5 runs (64 to 66 atoms): 33 to 463 s each on 16 vCPUs (AMD EPYC, Intel Xeon).", "rev-vdW-DF2 single point on a slab, with a search for lower electronic states, 2 runs (64 atoms): 61 to 339 s each on 16 vCPUs (AMD EPYC, Intel Xeon).", "r²SCAN+rVV10 single point on a slab, with a search for lower electronic states (64 atoms): 156 s on 16 vCPUs (AMD EPYC).", "optB88-vdW single point on a slab, with a search for lower electronic states (64 atoms): 51 s on 16 vCPUs (AMD EPYC).", "RPBE single point on a slab, with a search for lower electronic states (64 atoms): 42 s on 16 vCPUs (AMD EPYC)."]}